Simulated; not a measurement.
{"formula": "Ba2CuMnAl2F14", "space_group": "C2/c", "property": "relaxed structure and formation energy", "method": {"name": "r²SCAN+U (U = 1.7 eV on Mn)", "program": "dft", "known_error": "On oxides and halides with a U in our tests, it missed measured formation enthalpies by 0.03 eV per atom and volumes by 1% on average. Its competing phases and elements may have used any of our builds. Put on one zero, their energies agreed within 0.13 meV per atom in nine of ten, but about one magnetic run in fifty ended in another state."}, "notes": ["A learned potential took the relaxation's first steps, and DFT finished it. No distortion of lower symmetry was looked for, except any that an order of spins or orbitals brings, so the crystal may be unstable against one.", "The hull is built from a list of measured and predicted phases of these elements, in the same method. Most of those were relaxed by a learned potential and then loosely by DFT, which in a few left the potential's cell as it was.", "The energies of the metals with a U, and of O₂, F₂ and Cl₂, each have a shift that is fitted to measured formation enthalpies.", "In our tests on fluorides of Cr and Co, the method favoured the metal's higher valence by about 0.2 eV per metal atom, which bears on the energy above the hull.", "A label such as F1 counts that element's sites, in the structure's order.", "Our list of phases has no other structure of this formula, so none was compared.", "The relaxed crystal is itself among the listed phases, one from the Materials Project.", "r²SCAN+U can choose the wrong magnetic order, or give one to a crystal that really has none."], "caution": "Some of these results are doubtful; see the notes after them.", "values": {"formation_energy_eV_per_atom": -3.585, "energy_above_hull_meV_per_atom": 0, "band_gap_eV": 1.62, "gap_is_direct": true, "least_direct_gap_eV": 1.62, "density_g_per_cm3": 4.67, "volume_Å3_per_atom": 12.67, "magnetic_order": "ferrimagnetic", "kind_of_order_is_decided_in_this_method": false, "net_moment_μB_per_formula_unit": 4.0, "dimensions_of_bonding": 3, "is_polar": false, "nearest_neighbours_Å": {"Al–F": 1.78, "Cu–F": 1.89, "Mn–F": 2.12, "Ba–F": 2.68}, "neighbours": {"Ba": "12 F at 2.68 to 3.25 Å [1 more F at 3.63 Å]", "Cu": "6 F (2 at 1.89, 2 at 1.97 and 2 at 2.29 Å) [CuF₆ octahedron, uneven bonds, angles 85 to 95°]", "Mn": "8 F at 2.12 to 2.49 Å", "Al": "6 F at 1.78 to 1.84 Å [AlF₆ octahedron, angles 86 to 95°]", "F1": "1 Al at 1.78 Å, 1 Mn at 2.26 Å (Al–F–Mn 109°) and 1 Ba at 2.70 Å", "F2": "1 Cu at 1.89 Å, 1 Mn at 2.12 Å (Cu–F–Mn 128°) and 1 Ba at 2.74 Å", "F3": "1 Al at 1.82 Å, 1 Cu at 1.97 Å (Al–F–Cu 137°) and 1 Ba at 2.83 Å", "F4": "1 Al at 1.80 Å, 1 Mn at 2.25 Å (Al–F–Mn 134°) and 2 Ba at 2.99 and 3.20 Å", "F5": "1 Al at 1.83 Å, 1 Cu at 2.29 Å (Al–F–Cu 123°) and 2 Ba at 2.74 and 2.84 Å", "F6": "1 Al at 1.84 Å, 1 Mn at 2.49 Å and 2 Ba at 2.68 and 2.79 Å", "F7": "1 Al at 1.79 Å and 2 Ba at 2.68 and 2.87 Å"}, "shortest_distances_of_other_pairs_Å": {"Mn–Al": 3.29, "Cu–Al": 3.52, "Ba–Al": 3.53, "Cu–Mn": 3.6, "Ba–Cu": 3.83}, "lowest_mixture_of_other_formulas": [{"formula": "BaMnAlF7", "space_group": "C2/c", "share_of_atoms": 0.5, "formation_energy_eV_per_atom": -3.749, "structure_is_from": "the Materials Project"}, {"formula": "BaAlF5", "space_group": "P2_12_12_1", "share_of_atoms": 0.35, "formation_energy_eV_per_atom": -4.084, "structure_is_from": "the Materials Project"}, {"formula": "CuF2", "space_group": "P2_1/c", "share_of_atoms": 0.15, "formation_energy_eV_per_atom": -1.847, "structure_is_from": "the Materials Project"}], "energy_above_that_mixture_meV_per_atom": -4}, "structure": {"cell": {"a": 13.67, "b": 5.186, "c": 14.303, "beta": 91.98}, "sites": [["Ba", "8f", 0.1895, 0.4424, 0.1204], ["Cu", "4a", 0, 0, 0], ["Mn", "4e", 0, 0.9279, 0.25], ["Al", "8f", 0.1185, 0.4865, 0.3743], ["F", "8f", 0.0036, 0.4226, 0.6567], ["F", "8f", 0.0567, 0.0475, 0.1211], ["F", "8f", 0.0821, 0.3027, 0.4757], ["F", "8f", 0.116, 0.2131, 0.2965], ["F", "8f", 0.131, 0.2329, 0.9518], ["F", "8f", 0.1581, 0.3029, 0.7797], ["F", "8f", 0.244, 0.4225, 0.4063]], "relaxed_in": "r²SCAN+U (U = 1.7 eV on Mn)", "before_relaxation": {"source": "a calculated one from the Materials Project", "space_group": "C2/c", "cell": {"a": 13.923, "b": 5.263, "c": 14.552, "beta": 92.13}, "sites": [["Ba", "8f", 0.1889, 0.4401, 0.1212], ["Cu", "4a", 0, 0, 0], ["Mn", "4e", 0, 0.925, 0.25], ["Al", "8f", 0.1186, 0.483, 0.3741], ["F", "8f", 0.0027, 0.4227, 0.6559], ["F", "8f", 0.0573, 0.0486, 0.1208], ["F", "8f", 0.0836, 0.2956, 0.4753], ["F", "8f", 0.1144, 0.2123, 0.296], ["F", "8f", 0.1325, 0.2422, 0.9527], ["F", "8f", 0.1575, 0.305, 0.7802], ["F", "8f", 0.2434, 0.4162, 0.4041]]}}, "notes_on_the_results": {"notes": ["Through its 12 F, Ba shares faces with 1 Ba and 2 Al, edges with 3 Ba, 1 Cu, 3 Mn and 2 Al, and corners with 2 Ba, 2 Cu and 1 Al. Through its 6 F, Cu shares edges with 2 Ba, and corners with 4 Ba, 2 Mn and 4 Al. Through its 8 F, Mn shares edges with 6 Ba and 2 Al, and corners with 2 Cu and 2 Al. Through its 6 F, Al shares faces with 2 Ba, edges with 2 Ba and 1 Mn, and corners with 1 Ba, 2 Cu and 1 Mn.", "The formation energy is relative to bcc Ba, fcc Cu, Mn's fitted energy, fcc Al and F₂'s fitted energy.", "The magnetic order is undecided, since the lowest states are too close to rank with confidence.", "Occupations of the d shells' natural orbitals, out of 1 for each spin, with U = 1.7 eV on Mn: Mn, majority 1.00 × 3, 0.99 × 2 and minority 0.05 × 2, 0.04, 0.03, 0.02.", "The band gap is direct, at the zone-boundary point k = (1, 0, 0). Both edges of the gap belong to the majority spin. Here k is in the reciprocal axes of the conventional cell.", "The crystal has moments on Cu, which has no U, and in our tests on such compounds the gap in r²SCAN+U was typically a third of HSE06's."]}, "run_times": {"relaxation_and_ground_state": ["The learned potential PET-OMat, first guess at the structure, which DFT may not use (40 atoms): 11 s on 4 vCPUs (Intel Xeon).", "r²SCAN+U single point, 22 runs (spin-polarised): from 14 s (40 atoms, 24 k-points, light settings) to 77 s (80 atoms, 40 k-points) on 16 vCPUs (AMD EPYC), summing to 12 min.", "r²SCAN+U relaxation, 3 runs (spin-polarised): from 35 s (40 atoms, 24 k-points, 5 steps) to 59 s (80 atoms, 12 k-points, 5 steps) on 16 vCPUs (AMD EPYC), summing to 2.3 min.", "r²SCAN+U single point with band energies, 2 runs (40 atoms, 80 k-points, spin-polarised): 50 s (bands at 18 k-points) and 83 s (bands at 52 k-points) on 16 vCPUs (AMD EPYC).", "Together these used 4.4 vCPU-hours."]}}